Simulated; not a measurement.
{"formula": "Ba3BiRuIrO9", "space_group": "Cc", "property": "surface energy and band edges", "of": {"face": "(0 0 1)", "terminations": ["Bi, with O at 1.01 Å beneath it as cut", "O, with BaO at 0.25 Å beneath it as cut"]}, "method": {"name": "r²SCAN on a slab, with HSE06 for the band edges that are marked so", "program": "dft"}, "notes": ["The slab's two sides differ, so its energy and stress are their means, and any pair of numbers is in the order of the terminations.", "The slab is bare and stoichiometric. A learned potential (PET-OMat) chose its cut and starting positions, from which r²SCAN relaxed it, with its middle held.", "The values leave out spin–orbit coupling.", "The remaining notes are on the crystal's structure and ground state.", "The magnetic orders were compared without spin–orbit coupling, which is strong on Ru, and can change which is lowest.", "r²SCAN can choose the wrong magnetic order, or give one to a crystal that really has none."], "caution": "Some of these results are doubtful; see the notes after them.", "structure": {"cell": {"a": 5.957, "b": 10.276, "c": 14.764, "beta": 91.84}, "sites": [["Ba", "4a", 0, 0.0054, 0], ["Ba", "4a", 0.0025, 0.3323, 0.3447], ["Ba", "4a", 0.4892, 0.1651, 0.1525], ["Bi", "4a", 0.4943, 0.4992, 0.2481], ["Ru", "4a", 0.0117, 0.3349, 0.9165], ["Ir", "4a", 0.4823, 0.1657, 0.5851], ["O", "4a", 0.0329, 0.1764, 0.8482], ["O", "4a", 0.1915, 0.4062, 0.1798], ["O", "4a", 0.2254, 0.0921, 0.6513], ["O", "4a", 0.2325, 0.2607, 0.0105], ["O", "4a", 0.2635, 0.2401, 0.4894], ["O", "4a", 0.2613, 0.4087, 0.8544], ["O", "4a", 0.3032, 0.0908, 0.3295], ["O", "4a", 0.4608, 0.3273, 0.6594], ["O", "4a", 0.4993, 0.0081, 0.4999]], "relaxed_in": "r²SCAN", "starting_structure": "a calculated one from the Materials Project", "slab": {"atoms": 120, "thickness_A": 29.5, "surface_cell": {"a": 5.94, "b": 10.31, "gamma": 89.8}}}, "values": {"mean_surface_energy_J_per_m2": null, "ionisation_energy_eV": null, "electron_affinity_eV": null}, "ground_state": {"method": "r²SCAN", "program": "dft", "energy_above_hull_meV_per_atom": 11, "magnetic_order": "antiferromagnetic"}, "notes_on_the_results": {"notes": ["The slab, or the cell that it's set against, may not have kept the crystal's state of spins and orbitals. So its figures are unreliable, and none is given as a value.", "The cut breaks 16.3 Ba–O (2.82 to 3.34 Å) and 9.8 Bi–O (2.33 to 2.36 Å) bonds per nm², besides 3.3 Ba–O (3.43 Å) contacts, for the two new faces together.", "The remaining notes are on the crystal's structure and ground state.", "The ground state's band edges weren't searched for again with spin–orbit coupling, so its gap with that may be too wide.", "Without a U, the gap in r²SCAN of a compound with moments on an open d shell can be several times too narrow."], "on_the_method": {"known_error": "None applies, since it gives no value."}}, "run_times": {"this_property": ["The learned potential PET-OMat, first guess at the structure, which DFT may not use (60 atoms): 14 s on 4 vCPUs (Intel Xeon).", "The learned potential PET-OMat, screening and relaxations of candidate slabs, 5 runs: from 16 s (at most 96 atoms) to 11 min (at most 200 atoms, 11 faces) on 16 vCPUs, summing to 19 min.", "r²SCAN relaxation in a fixed cell, 10 runs (spin-polarised, cell with vacuum): from 2.5 min (60 atoms, 12 k-points, 9 steps) to 18 min (180 atoms, 4 k-points, 10 steps) on 16 vCPUs, summing to 79 min.", "r²SCAN relaxation in a fixed cell, 6 runs (spin-polarised, cell with vacuum): from 7.7 min (120 atoms, 12 k-points, 7 steps) to 35 min (120 atoms, 28 k-points, 10 steps) on 32 vCPUs, summing to 1.7 h.", "r²SCAN single point, 20 runs (spin-polarised): from 51 s (60 atoms, 8 k-points, cell with vacuum) to 31 min (240 atoms, 6 k-points, cell with vacuum) on 16 vCPUs, summing to 2.6 h.", "r²SCAN single point, 10 runs (spin-polarised): from 10 min (60 atoms, 300 k-points) to 57 min (180 atoms, 20 k-points, cell with vacuum) on 32 vCPUs (Intel Xeon), summing to 5.6 h.", "r²SCAN single point with band energies, 5 runs (spin-polarised, cell with vacuum): from 12 min to 29 min (both of those: 120 atoms, 60 k-points, bands at 22 k-points) on 32 vCPUs, summing to 1.7 h.", "r²SCAN single point with band energies, 3 runs (spin-polarised): from 30 s (60 atoms, 12 k-points, bands at 1 k-point) to 23 min (180 atoms, 6 k-points, bands at 14 k-points, cell with vacuum) on 16 vCPUs, summing to 24 min.", "HSE06 single point with band energies (60 atoms, 6 k-points, bands at 4 k-points, spin-polarised): 4.9 min on 32 vCPUs (Intel Xeon).", "HSE06 single point, 2 runs (spin-polarised, cell with vacuum): 9.9 min (60 atoms, 8 k-points) and 35 min (120 atoms, 4 k-points) on 16 vCPUs (AMD EPYC).", "HSE06 single point (120 atoms, 4 k-points, spin-polarised, cell with vacuum): 31 min on 32 vCPUs (Intel Xeon).", "Together these used 395 vCPU-hours.", "These runs were for 6 cuts of its faces together."]}}